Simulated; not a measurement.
{"formula": "Ca2VN3", "space_group": "C2/c", "property": "surface energy and band edges", "of": {"face": "(0 0 1)", "termination": "N, with Ca at 0.45 Å beneath it as cut"}, "method": {"name": "r²SCAN on a slab, with HSE06 for the band edges that are marked so", "program": "dft", "known_error": "In our tests on ten faces, ionisation energies were on average 0.4 eV off in HSE06 and 0.8 in r²SCAN, and up to 1.1 and 1.7 too low (MgO), and seven faces' affinities 0.3 and 0.4 eV off on average, and up to 0.9 and 1.2; the surface energy is untested."}, "notes": ["The band edges are the crystal's own, and leave out the face's states in the gap.", "The cut breaks 20.7 Ca–N (2.44 to 2.52 Å) bonds per nm², for the two new faces together.", "The slab is bare and stoichiometric. A learned potential (PET-OMat) chose its cut and starting positions, from which r²SCAN relaxed it, with its middle held. A reconstruction may have been missed.", "The remaining notes are on the crystal's structure and ground state.", "The gap in r²SCAN is typically 20 to 30% too narrow, by our tests."], "values": {"surface_energy_J_per_m2": 1.2, "ionisation_energy_eV": 4.72, "electron_affinity_eV": 2.73, "ionisation_energy_hse06_eV": 5.1, "electron_affinity_hse06_eV": 2.36, "gap_at_face_eV": 1.86, "filled_surface_states_above_valence_top_eV": 0.13, "tensile_surface_stress_averaged_over_directions_N_per_m": 0.9, "outer_atoms_move_out_from_slab_middle_A": {"N": -0.09}}, "structure": {"cell": {"a": 5.579, "b": 10.386, "c": 11.581, "beta": 92.18}, "sites": [["Ca", "8f", 0.2287, 0.1127, 0.4229], ["Ca", "8f", 0.2409, 0.2029, 0.8526], ["V", "8f", 0.2338, 0.4999, 0.8378], ["N", "4e", 0, 0.0061, 0.25], ["N", "4e", 0, 0.5879, 0.25], ["N", "8f", 0.1777, 0.3371, 0.371], ["N", "8f", 0.2163, 0.0924, 0.0381]], "relaxed_in": "r²SCAN", "starting_structure": "a measured one from the Crystallography Open Database", "slab": {"atoms": 48, "thickness_A": 23.1, "surface_cell": {"a": 5.58, "b": 5.89, "gamma": 61.8}}}, "ground_state": {"method": "r²SCAN", "program": "dft", "energy_above_hull_meV_per_atom": 0, "magnetic_order": "none"}, "run_times": {"this_property": ["The learned potential PET-OMat, first guess at the structure, which DFT may not use (24 atoms): 8 s on 4 vCPUs (AMD EPYC).", "The learned potential PET-OMat, screening and relaxations of candidate slabs, 3 runs (at most 128 atoms): from 50 s (1 face) to 9.4 min (18 faces) on 16 vCPUs (Intel Xeon), summing to 13 min.", "r²SCAN relaxation in a fixed cell, 5 runs (cell with vacuum): from 18 s (48 atoms, 6 k-points, 6 steps) to 2.9 min (168 atoms, 4 k-points, 6 steps) on 16 vCPUs, summing to 5.7 min.", "r²SCAN relaxation in a fixed cell (24 atoms, 9 k-points, cell with vacuum, 6 steps): 24 s on 4 vCPUs (Intel Xeon 6975P-C).", "r²SCAN single point, 6 runs: from 15 s (24 atoms, 9 k-points, cell with vacuum) to 45 s (48 atoms, 8 k-points, cell with vacuum) on 4 vCPUs, summing to 2.8 min.", "r²SCAN single point, 6 runs (cell with vacuum): from 15 s (48 atoms, 6 k-points) to 2.2 min (168 atoms, 4 k-points) on 16 vCPUs (AMD EPYC), summing to 4.8 min.", "r²SCAN single point with band energies, 3 runs (cell with vacuum): from 66 s (72 atoms, 8 k-points, bands at 22 k-points) to 3.3 min (168 atoms, 4 k-points, bands at 12 k-points) on 16 vCPUs (AMD EPYC), summing to 5.5 min.", "r²SCAN single point with band energies, 2 runs (24 atoms, bands at 1 k-point): 13 s (24 k-points) and 14 s (30 k-points) on 4 vCPUs (AMD EPYC).", "HSE06 single point with band energies (24 atoms, 30 k-points, bands at 5 k-points): 31 s on 16 vCPUs (AMD EPYC).", "HSE06 single point, 2 runs (cell with vacuum): 3.4 min (24 atoms, 9 k-points) and 11 min (48 atoms, 6 k-points) on 16 vCPUs (AMD EPYC).", "HSE06 single point (120 atoms, 2 k-points, cell with vacuum): 58 min on 32 vCPUs (Intel Xeon).", "Together these used 43 vCPU-hours.", "These runs were for 3 cuts of its faces together."]}}